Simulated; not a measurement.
{"formula": "Sr2PtSnO6", "space_group": "P2_1/c", "property": "infrared spectrum", "method": {"name": "r²SCAN, from the harmonic vibrations at Γ and the Born charges", "program": "dft", "known_error": "In our tests of r²SCAN on 200 measured infrared and Raman lines of 41 crystals, half of the frequencies were within 1.6% and nine in ten within 7%, soft ones worst, but no intensity was compared with a measurement."}, "notes": ["By symmetry, the optical modes are 12Ag + 12Bg, seen in Raman spectra alone; and 17Au + 16Bu, seen in infrared spectra alone.", "Only a few kinds of bond are examined in naming a mode's motion, so it may also stretch others.", "The lines are at their harmonic, transverse frequencies. Stability away from Γ wasn't calculated. Intensities are areas, averaged over directions and for a mole of the formula as it's written. A relative one has the largest as 100, and is null where symmetry forbids the line. Brackets give the direction of the field that is absorbed. Only the main shares of the kinetic energy are given.", "The values leave out spin–orbit coupling.", "The remaining notes are on the crystal's structure and ground state.", "In our tests on compounds of Rh, Ir, Pd, Pt or Au with oxygen or a halogen, the gap in r²SCAN was typically 30 to 50% narrower than HSE06's, which may itself be too wide."], "caution": "Some of these results are doubtful; see the notes after them.", "values": {"infrared_active_lines": 33, "strongest_line_cm-1": 593, "its_intensity_km_per_mol": 1531, "total_intensity_km_per_mol": 7860, "highest_polar_longitudinal_frequency_cm-1": 705, "lines": [{"frequency_cm-1": 96, "symmetry": "Au (∥ b)", "relative_intensity": 0, "raman_active": false, "kinetic_energy": "Sr 51%, Pt 23%"}, {"frequency_cm-1": 99, "symmetry": "Ag", "relative_intensity": null, "raman_active": true, "kinetic_energy": "Sr 76%, O 24%"}, {"frequency_cm-1": 114, "symmetry": "Bu (⊥ b)", "relative_intensity": 0, "raman_active": false, "kinetic_energy": "Sr 55%, Sn 32%"}, {"frequency_cm-1": 118, "symmetry": "Bg", "relative_intensity": null, "raman_active": true, "kinetic_energy": "Sr 96%"}, {"frequency_cm-1": 120, "symmetry": "Au (∥ b)", "relative_intensity": 2, "raman_active": false, "kinetic_energy": "Sr 74%, Sn 19%"}, {"frequency_cm-1": 122, "symmetry": "Bu (⊥ b)", "relative_intensity": 0, "raman_active": false, "kinetic_energy": "Pt 57%, Sr 23%, O 16%"}, {"frequency_cm-1": 128, "symmetry": "Ag", "relative_intensity": null, "raman_active": true, "kinetic_energy": "Sr 50%, O 50%"}, {"frequency_cm-1": 132, "symmetry": "Au (∥ b)", "relative_intensity": 0, "raman_active": false, "kinetic_energy": "Sr 46%, Pt 38%"}, {"frequency_cm-1": 138, "symmetry": "Bg", "relative_intensity": null, "raman_active": true, "kinetic_energy": "O 92%"}, {"frequency_cm-1": 143, "symmetry": "Bg", "relative_intensity": null, "raman_active": true, "kinetic_energy": "O 72%, Sr 28%"}, {"frequency_cm-1": 148, "symmetry": "Bu (⊥ b)", "relative_intensity": 10, "raman_active": false, "kinetic_energy": "Sr 66%, Pt 21%"}, {"frequency_cm-1": 148, "symmetry": "Au (∥ b)", "relative_intensity": 5, "raman_active": false, "kinetic_energy": "Pt 45%, Sr 36%"}, {"frequency_cm-1": 148, "symmetry": "Ag", "relative_intensity": null, "raman_active": true, "kinetic_energy": "Sr 96%"}, {"frequency_cm-1": 156, "symmetry": "Bu (⊥ b)", "relative_intensity": 8, "raman_active": false, "kinetic_energy": "Sr 63%, Pt 21%"}, {"frequency_cm-1": 158, "symmetry": "Au (∥ b)", "relative_intensity": 3, "raman_active": false, "kinetic_energy": "Pt 48%, Sr 30%, Sn 17%"}, {"frequency_cm-1": 160, "symmetry": "Bg", "relative_intensity": null, "raman_active": true, "kinetic_energy": "Sr 69%, O 31%"}, {"frequency_cm-1": 164, "symmetry": "Bg", "relative_intensity": null, "raman_active": true, "kinetic_energy": "Sr 81%, O 19%"}, {"frequency_cm-1": 183, "symmetry": "Ag", "relative_intensity": null, "raman_active": true, "kinetic_energy": "Sr 67%, O 33%"}, {"frequency_cm-1": 202, "symmetry": "Au (∥ b)", "relative_intensity": 1, "raman_active": false, "kinetic_energy": "Sn 60%, O 23%, Pt 17%"}, {"frequency_cm-1": 209, "symmetry": "Ag", "relative_intensity": null, "raman_active": true, "kinetic_energy": "O 99%"}, {"frequency_cm-1": 230, "symmetry": "Bu (⊥ b)", "relative_intensity": 3, "raman_active": false, "kinetic_energy": "Sn 38%, O 31%, Sr 17%"}, {"frequency_cm-1": 234, "symmetry": "Au (∥ b)", "relative_intensity": 12, "raman_active": false, "kinetic_energy": "O 61%, Sn 33%"}, {"frequency_cm-1": 238, "symmetry": "Bu (⊥ b)", "relative_intensity": 20, "raman_active": false, "kinetic_energy": "Sn 57%, O 30%"}, {"frequency_cm-1": 239, "symmetry": "Au (∥ b)", "relative_intensity": 2, "raman_active": false, "kinetic_energy": "O 87%"}, {"frequency_cm-1": 241, "symmetry": "Bu (⊥ b)", "relative_intensity": 19, "raman_active": false, "kinetic_energy": "Sn 57%, O 32%"}, {"frequency_cm-1": 246, "symmetry": "Ag", "relative_intensity": null, "raman_active": true, "kinetic_energy": "O 96%"}, {"frequency_cm-1": 247, "symmetry": "Au (∥ b)", "relative_intensity": 2, "raman_active": false, "kinetic_energy": "Sn 46%, O 30%, Pt 21%"}, {"frequency_cm-1": 254, "symmetry": "Bu (⊥ b)", "relative_intensity": 2, "raman_active": false, "kinetic_energy": "O 67%, Pt 21%"}, {"frequency_cm-1": 258, "symmetry": "Bu (⊥ b)", "relative_intensity": 3, "raman_active": false, "kinetic_energy": "O 63%, Pt 27%"}, {"frequency_cm-1": 260, "symmetry": "Au (∥ b)", "relative_intensity": 0, "raman_active": false, "kinetic_energy": "Sn 33%, O 25%, Sr 22%"}, {"frequency_cm-1": 287, "symmetry": "Au (∥ b)", "relative_intensity": 28, "raman_active": false, "kinetic_energy": "O 76%, Pt 18%"}, {"frequency_cm-1": 288, "symmetry": "Ag", "relative_intensity": null, "raman_active": true, "kinetic_energy": "O 94%"}, {"frequency_cm-1": 299, "symmetry": "Bu (⊥ b)", "relative_intensity": 0, "raman_active": false, "kinetic_energy": "O 58%, Sn 21%, Pt 17%"}, {"frequency_cm-1": 310, "symmetry": "Bg", "relative_intensity": null, "raman_active": true, "kinetic_energy": "O 99%"}, {"frequency_cm-1": 331, "symmetry": "Bg", "relative_intensity": null, "raman_active": true, "kinetic_energy": "O 88%"}, {"frequency_cm-1": 354, "symmetry": "Bg", "relative_intensity": null, "raman_active": true, "kinetic_energy": "O 96%"}, {"frequency_cm-1": 371, "symmetry": "Au (∥ b)", "relative_intensity": 0, "raman_active": false, "kinetic_energy": "O 90%"}, {"frequency_cm-1": 379, "symmetry": "Bu (⊥ b)", "relative_intensity": 32, "raman_active": false, "kinetic_energy": "O 86%"}, {"frequency_cm-1": 382, "symmetry": "Ag", "relative_intensity": null, "raman_active": true, "kinetic_energy": "O 100%"}, {"frequency_cm-1": 384, "symmetry": "Bu (⊥ b)", "relative_intensity": 30, "raman_active": false, "kinetic_energy": "O 90%"}, {"frequency_cm-1": 390, "symmetry": "Ag", "relative_intensity": null, "raman_active": true, "kinetic_energy": "O 99%"}, {"frequency_cm-1": 393, "symmetry": "Bu (⊥ b)", "relative_intensity": 21, "raman_active": false, "kinetic_energy": "O 92%"}, {"frequency_cm-1": 393, "symmetry": "Au (∥ b)", "relative_intensity": 0, "raman_active": false, "kinetic_energy": "O 89%"}, {"frequency_cm-1": 414, "symmetry": "Bg", "relative_intensity": null, "raman_active": true, "kinetic_energy": "O 99%"}, {"frequency_cm-1": 424, "symmetry": "Au (∥ b)", "relative_intensity": 7, "raman_active": false, "kinetic_energy": "O 85%"}, {"frequency_cm-1": 588, "symmetry": "Bu (⊥ b)", "relative_intensity": 3, "raman_active": false, "kinetic_energy": "O 94%", "motion": "stretches Pt–O and Sn–O"}, {"frequency_cm-1": 593, "symmetry": "Au (∥ b)", "relative_intensity": 100, "raman_active": false, "kinetic_energy": "O 93%", "motion": "stretches Pt–O and Sn–O"}, {"frequency_cm-1": 603, "symmetry": "Au (∥ b)", "relative_intensity": 6, "raman_active": false, "kinetic_energy": "O 94%", "motion": "stretches Pt–O and Sn–O"}, {"frequency_cm-1": 608, "symmetry": "Bu (⊥ b)", "relative_intensity": 98, "raman_active": false, "kinetic_energy": "O 94%", "motion": "stretches Pt–O and Sn–O"}, {"frequency_cm-1": 609, "symmetry": "Au (∥ b)", "relative_intensity": 1, "raman_active": false, "kinetic_energy": "O 94%", "motion": "stretches Pt–O and Sn–O"}, {"frequency_cm-1": 612, "symmetry": "Bu (⊥ b)", "relative_intensity": 92, "raman_active": false, "kinetic_energy": "O 95%", "motion": "stretches Pt–O and Sn–O"}, {"frequency_cm-1": 636, "symmetry": "Bg", "relative_intensity": null, "raman_active": true, "kinetic_energy": "O 100%", "motion": "stretches Pt–O and Sn–O"}, {"frequency_cm-1": 637, "symmetry": "Ag", "relative_intensity": null, "raman_active": true, "kinetic_energy": "O 100%", "motion": "stretches Pt–O and Sn–O"}, {"frequency_cm-1": 641, "symmetry": "Ag", "relative_intensity": null, "raman_active": true, "kinetic_energy": "O 100%", "motion": "stretches Pt–O and Sn–O"}, {"frequency_cm-1": 674, "symmetry": "Bg", "relative_intensity": null, "raman_active": true, "kinetic_energy": "O 100%", "motion": "stretches Pt–O and Sn–O"}, {"frequency_cm-1": 724, "symmetry": "Bg", "relative_intensity": null, "raman_active": true, "kinetic_energy": "O 100%", "motion": "stretches Pt–O and Sn–O"}, {"frequency_cm-1": 727, "symmetry": "Ag", "relative_intensity": null, "raman_active": true, "kinetic_energy": "O 100%", "motion": "stretches Pt–O and Sn–O"}]}, "structure": {"cell": {"a": 5.677, "b": 5.655, "c": 9.794, "beta": 125.27}, "sites": [["Sr", "4e", 0.2429, 0.0323, 0.7491], ["Pt", "2a", 0, 0, 0], ["Sn", "2d", 0.5, 0, 0.5], ["O", "4e", 0.1748, 0.2162, 0.462], ["O", "4e", 0.2453, 0.7132, 0.4616], ["O", "4e", 0.3209, 0.0115, 0.2483]], "relaxed_in": "r²SCAN", "starting_structure": "a calculated one from the Alexandria database"}, "ground_state": {"method": "r²SCAN", "program": "dft", "energy_above_hull_meV_per_atom": 31, "magnetic_order": "none"}, "notes_on_the_results": {"notes": ["The second strongest line, at 608 cm⁻¹, is 98% as strong as the strongest, so a small error could make them change places.", "The Born charges, as means over directions and each element's atoms, are 2.53 for Sr, 2.91 for Pt, 5.29 for Sn and −2.21 for O. A line's dipole needn't follow from the mean Born charges, since their principal values run from −3.71 to −1.35 for O."]}, "run_times": {"this_property": ["r²SCAN DFPT Γ-point phonons, permittivity and Born charges with their ground state (20 atoms, 96 k-points, further k-points of its own for the field's response): 3.0 min on 16 vCPUs (Intel Xeon)."]}}